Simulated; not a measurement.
{"formula": "NiCoV4O12", "space_group": "P1", "property": "magnetic ground state among collinear orders", "method": {"name": "r²SCAN+U (U = 2.4 eV on Ni, 2.3 eV on Co and 1 eV on V)", "program": "dft", "known_error": "On oxides and halides with a U in our tests, it told rightly whether a magnet has a net moment or is an antiferromagnet in 158 of 184, missed measured ordered moments by 0.3 μB on average, and gave an order to 10 of 11 that really have none."}, "notes": ["The moments are spins alone, and a site's is that within a sphere whose radius is about 0.4 of its atom's shortest bond.", "A label such as V3 counts that element's sites, in the structure's order.", "In our tests on oxides, the gap in r²SCAN with a U missed measured ones by 0.5 eV on average, and was about as often too wide as too narrow.", "With a U, an order of the d orbitals can distort a crystal far more than it really does."], "caution": "Some of these results are doubtful; see the notes after them.", "values": {"magnetic_order": "ferromagnetic", "kind_of_order_is_decided_in_this_method": false, "net_moment_μB_per_formula_unit": 5.0, "magnetisation_T": 0.24, "site_moments_μB": {"Ni": 1.7, "Co": 2.59, "V3": 0.05, "V2": 0.05, "V1": 0.05, "V4": 0.05}, "list_of_orders": [{"order": "parallel spins", "energy_meV_per_magnetic_atom": 0}, {"order": "spins opposed in none of the Co–Ni pairs at 3.25 Å, all at 5.60 Å and none at 5.62 Å", "energy_meV_per_magnetic_atom": 0.4}, {"order": "spins opposed in none of the Co–Ni pairs at 3.25 Å, none at 5.60 Å and all at 5.62 Å", "energy_meV_per_magnetic_atom": 0.6}, {"order": "spins opposed in half of the Co–Ni pairs at 3.25 Å, all at 5.60 Å and none at 5.62 Å", "energy_meV_per_magnetic_atom": 0.8}, {"order": "Co opposed to Ni (spins opposed in all of the Co–Ni pairs at 3.25 Å, all at 5.60 Å and all at 5.62 Å)", "energy_meV_per_magnetic_atom": 1.6}]}, "structure": {"cell": {"a": 5.765, "b": 6.669, "c": 6.68, "alpha": 83.71, "beta": 74.64, "gamma": 74.41}, "sites": [["Ni", "1a", 0, 0, 0], ["Co", "1a", 0.4986, 0.1683, 0.8318], ["V", "1a", 0.008, 0.8795, 0.5273], ["V", "1a", 0.4943, 0.2857, 0.3044], ["V", "1a", 0.5063, 0.6967, 0.711], ["V", "1a", 0.9907, 0.4718, 0.1236], ["O", "1a", 0.0267, 0.9965, 0.2958], ["O", "1a", 0.1058, 0.2803, 0.9519], ["O", "1a", 0.1953, 0.4321, 0.2881], ["O", "1a", 0.3053, 0.7298, 0.5449], ["O", "1a", 0.384, 0.8893, 0.8815], ["O", "1a", 0.4777, 0.165, 0.5341], ["O", "1a", 0.527, 0.4655, 0.8295], ["O", "1a", 0.6135, 0.1167, 0.1107], ["O", "1a", 0.6935, 0.4533, 0.2708], ["O", "1a", 0.8043, 0.7149, 0.5659], ["O", "1a", 0.8947, 0.0502, 0.7195], ["O", "1a", 0.9715, 0.7039, 0.0074]], "relaxed_in": "r²SCAN+U (U = 2.4 eV on Ni, 2.3 eV on Co and 1 eV on V)", "starting_structure": "a calculated one from the Materials Project"}, "ground_state": {"method": "r²SCAN+U", "program": "dft", "energy_above_hull_meV_per_atom": 0}, "notes_on_the_results": {"notes": ["By their coarse meshes of k-points, the list's energies can be several meV off.", "The crystal's structure is within 0.1 Å of space group C2.", "The crystal's relaxation began in space group C2 with 18 atoms in the primitive cell, and didn't keep that symmetry.", "The magnetic order is undecided, since the lowest states are too close to rank with confidence. One of them has opposed spins and no net moment, and the values are for another.", "This is the lowest state found from 18 collinear starts. The list's distances and energies, per Ni or Co atom, are from rougher runs with fewer k-points, on the structure relaxed from parallel spins. With the full k-points, and relaxed only where that promised a gain, the best other state lies 0.4 meV per Ni or Co atom higher. The gap depends on the order: in r²SCAN+U and on the same k-points, another state, with opposed spins and no net moment, has a gap that is 0.08 eV wider. The list leaves out further states, from +0.8 up.", "The electrons with a U may settle in several states, and this is the lowest that a search found in this cell. The orbitals with a U have less symmetry than the starting structure, and the atoms were free to follow. A run that starts from free atoms' orbitals, with high parallel spins, ends instead in another insulating state. Before DFT's relaxation, which may have begun from a structure that a learned potential had relaxed, that lies 7 meV per atom above the lowest state that a search of the orbitals finds."]}}